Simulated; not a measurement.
{"formula": "Rb3YbF6", "space_group": "P2_1/c", "property": "magnetic ground state among collinear orders", "method": {"name": "r²SCAN", "program": "dft", "known_error": "On compounds of Ce, Yb and the actinides in our tests, it told rightly whether a magnet has a net moment or is an antiferromagnet in 29 of 41, and gave moments to 30 of 43 that have no magnetic order. Its competing phases and elements may have used any of our builds. Put on one zero, their energies agreed within 0.13 meV per atom in nine of ten, but about one magnetic run in fifty ended in another state."}, "notes": ["The moments are spins alone, and a site's is that within a sphere whose radius is about 0.4 of its atom's shortest bond.", "The values with spin–orbit coupling rest on a further run, with no atom moved and the spins started along c. All the others leave it out.", "r²SCAN binds trivalent Yb too weakly, by about 0.6 eV for each Yb atom beyond its usual error, and divalent YbCl₂ by 0.4, in our tests against measurement. It also puts Yb's filled 4f levels too high, which narrows the gap of a compound of divalent Yb or closes it.", "This is the lowest state found from nine collinear starts.", "Beside the open 4f shell of trivalent Ce, Eu or Yb, the gap in r²SCAN usually opens at the 4f levels, and was 4 to 8 times too narrow in our tests on five oxides.", "With spin–orbit coupling a gap in r²SCAN is usually too narrow, so it needn't be nearer the real one than the gap without."], "caution": "Some of these results are doubtful; see the notes after them.", "values": {"magnetic_order": "ferromagnetic", "kind_of_order_is_decided_in_this_method": false, "net_moment_μB_per_formula_unit": 1.0, "magnetisation_T": 0.057, "site_moments_μB": {"Yb": 0.96}, "with_spin_orbit": {"sizes_of_spin_moments_μB": {"Yb": 0.89}, "net_spin_moment_μB_per_formula_unit": 0.92}, "without_it_on_the_same_k_points": {"sizes_of_spin_moments_μB": {"Yb": 0.96}, "net_spin_moment_μB_per_formula_unit": 1.0}}, "structure": {"cell": {"a": 6.54, "b": 6.781, "c": 11.243, "beta": 124.7}, "sites": [["Rb", "2a", 0, 0, 0], ["Rb", "4e", 0.2287, 0.0492, 0.7459], ["Yb", "2d", 0.5, 0, 0.5], ["F", "4e", 0.1911, 0.1764, 0.4538], ["F", "4e", 0.2616, 0.7457, 0.432], ["F", "4e", 0.3906, 0.0554, 0.2836]], "relaxed_in": "r²SCAN", "starting_structure": "a guess, made by putting other elements into another crystal's structure, and relaxing or resizing it with learned potentials"}, "ground_state": {"method": "r²SCAN", "program": "dft", "energy_above_hull_meV_per_atom": 0}, "notes_on_the_results": {"notes": ["The lowest orders that were compared lie within 1 meV per magnetic atom of each other, so in this method the crystal would order only below about 10 K, if at all, unless other pairs of spins couple more strongly.", "The magnetic order is undecided, since the lowest states are too close to rank with confidence. One of them has opposed spins and no net moment, and the values are for another."]}}